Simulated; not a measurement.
{"formula": "CaRuAl4Si2", "space_group": "P4/mmm", "property": "Mössbauer parameters", "of": {"nucleus": "99Ru"}, "method": {"name": "r²SCAN", "program": "dft", "known_error": "In our tests its isomer shifts missed 11 measured ones by 0.06 mm/s on average, of a range of 1.9."}, "notes": ["The parameters are for atoms at rest. Velocities are for the γ ray of 89.4 keV. The coupling is eQVzz, for the excited level's tabulated quadrupole moment Q of +231 mb (Stone, IAEA, INDC(NDS)-0833, 2021).", "The isomer shift is against Ru metal, from the density at the nucleus by a straight line that is fitted to the measured shifts of 11 sites. Four of those are complex ions, which we calculated in salts of our own choice. We haven't compared this nucleus's calculated couplings with measured ones."], "values": {"sites": {"Ru": {"isomer_shift_mm_per_s": -0.1, "quadrupole_coupling_mm_per_s": -0.47, "Vzz_1e21_V_per_m2": -6.08, "asymmetry": 0, "Vzz_axis": "along c"}}}, "structure": {"cell": {"a": 4.101, "c": 8.465}, "sites": [["Ca", "1a", 0, 0, 0], ["Ru", "1b", 0, 0, 0.5], ["Al", "4i", 0, 0.5, 0.3315], ["Si", "2h", 0.5, 0.5, 0.1395]], "relaxed_in": "r²SCAN", "starting_structure": "a calculated one, made by putting other elements into a structure from the Materials Project or the Crystallography Open Database and relaxing it with the learned potential PET-OMat"}, "ground_state": {"method": "r²SCAN", "program": "dft", "energy_above_hull_meV_per_atom": 59, "magnetic_order": "none"}, "notes_on_the_results": {"notes": ["By Löwdin's projections, Ru's d orbitals hold 7.87 electrons, and dxy + dx²−y² − (dxz + dyz)/2 − dz² is +0.11, with z along the axis of Vzz. These counts move charge from anions to cations, so they compare only between sites with like neighbours, and to about 0.03 electron. A positive imbalance makes Vzz more positive, but uneven p orbitals, which aren't counted, often outweigh it."]}, "run_times": {"this_property": ["r²SCAN single point with electric field gradients (8 atoms, 2,744 k-points): 8 s on 16 vCPUs (AMD EPYC).", "r²SCAN single point with electric field gradients (8 atoms, 1,280 k-points): 20 s on 4 vCPUs (Intel Xeon).", "r²SCAN single point (8 atoms, 576 k-points): 13 s on 4 vCPUs (Intel Xeon).", "Together these used 4.3 vCPU-minutes."]}}